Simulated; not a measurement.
{"series": "H that leaves one passivated site, to end in a nearby bond (at H124, a dangling bond on Si, backed by three Si) in a stack of HfO₂ on Si(001), by the charge", "what_changes": "the charge", "about": "These values are gathered from the members' own records, and the series may have further members that aren't given here. A pair of members is compared in the methods that have both. The methods disagree on it if two put it in opposite orders, each by more than any stated margin, and it's otherwise too close to tell if one is within that margin. Signs are counted likewise. A percentage is null where the mean size is within the margin. Agreement between methods doesn't show that they're right.", "quantities": [{"quantity": "the top's height over the separated reactants, with the site neutral, any molecule in the gas and any carrier at the band edge of Si, in eV", "methods_and_checks": [{"for": ["−1"], "about": "Plane-wave PAW DFT, with waves that fade out about a cutoff of 510 eV and end at 561, the one k-point (¼, ¼, ¼) and 0.01 eV of Gaussian smearing. A learned potential proposed each route, and r²SCAN and HSE06 each relaxed its ends and its elastic band, unless a member's note says otherwise. The other hybrids are single points on HSE06's path, and the other functionals on r²SCAN's. Each member has its own lowest route, so the partner atoms can differ, as well as what the series changes. A route has a start and an end. Each is this route's own local minimum, with the reactants or the products side by side, and their lowest form can lie well under it. Against 10 measured activation energies of H₂'s reaction with dangling bonds and of the H's loss, with zero-point terms, HSE06 was 0.35 eV off on average (16% of their size). That missed our marks, but beat predicting no change between like cases. The others' mean misses were: HISS 0.36 eV (17%), r²SCAN 0.39 eV (18%). At the Si and Ge of a channel, its barriers counted from H₂ in the gas were on average 0.33 eV too low (21%), and its energies to free an H atom 0.48 eV too high (18%). Some of the measured barriers count from H₂ dissolved in the oxide, which could move that first error by 0.1 eV (6%) either way. Those are all in Si, SiGe, SiC or SiO₂, and no other material's, passivant's or step's energy was checked. For HfO₂ on Si(001), the HSE06 barrier for holes from Si into amorphous HfO₂, as a mean over its interfaces, is 0.20 eV (8%) under the median of 6 laboratories' measurements, which span 0.6 eV. For HfO₂ on Si(001), the HSE06 barrier for electrons from the valence edge of Si into amorphous HfO₂, as a mean over its interfaces, is 0.07 eV (2%) under one laboratory's measurement. "}, {"for": ["no added charge"], "about": "Plane-wave PAW DFT, with waves that fade out about a cutoff of 510 eV and end at 561, the one k-point (¼, ¼, ¼) and 0.01 eV of Gaussian smearing. A learned potential proposed each route, and r²SCAN and HSE06 each relaxed its ends and its elastic band, unless a member's note says otherwise. The other hybrids are single points on HSE06's path, and the other functionals on r²SCAN's. Each member has its own lowest route, so the partner atoms can differ, as well as what the series changes. A route has a start and an end. Each is this route's own local minimum, with the reactants or the products side by side, and their lowest form can lie well under it. Against 10 measured activation energies of H₂'s reaction with dangling bonds and of the H's loss, with zero-point terms, HSE06 was 0.35 eV off on average (16% of their size). That missed our marks, but beat predicting no change between like cases. The others' mean misses were: HISS 0.36 eV (17%), r²SCAN 0.39 eV (18%). At the Si and Ge of a channel, its barriers counted from H₂ in the gas were on average 0.33 eV too low (21%), and its energies to free an H atom 0.48 eV too high (18%). Some of the measured barriers count from H₂ dissolved in the oxide, which could move that first error by 0.1 eV (6%) either way. Those are all in Si, SiGe, SiC or SiO₂, and no other material's, passivant's or step's energy was checked."}], "members": [{"member": "−1", "note": "It breaks Si6–H238 and Si7–Si10. It forms Si6–Hf169, Si7–H238 and Si10–H238. In HSE06 Si6 doesn't end bare, but bonded to Hf169 too.", "HSE06": 1.84, "HISS": 1.97, "r²SCAN": 1.86}, {"member": "no added charge", "note": "It breaks Si3–Si14 and Si6–H238. It forms Si3–H238, Si6–Hf169 and Si14–H238. In HSE06 Si6 doesn't end bare, but bonded to Hf169 too. In r²SCAN another route's end, with the products placed otherwise, lies 0.08 eV under this one's, so the barrier from there is that much higher.", "HSE06": 1.89, "HISS": 2.1, "r²SCAN": 1.82, "RPBE": 1.68}], "agreement": {"margin": 0.05, "all methods": {"on_each_member's_sign": {"agree": 2, "disagree": 0}, "on_each_pair's_order": {"agree": 0, "disagree": 0, "too_close_to_tell": 1}}, "HISS against HSE06": {"on_each_member's_sign": {"agree": 2, "disagree": 0}, "on_each_pair's_order": {"agree": 0, "disagree": 0, "too_close_to_tell": 1}, "mean_difference": 0.17, "mean_absolute_difference_as_percent_of_the_mean_size": 9.1, "mean_absolute_difference_in_changes_between_members_as_percent_of_their_mean_size": null}, "r²SCAN against HSE06": {"on_each_member's_sign": {"agree": 2, "disagree": 0}, "on_each_pair's_order": {"agree": 0, "disagree": 0, "too_close_to_tell": 1}, "mean_difference": -0.025, "mean_absolute_difference_as_percent_of_the_mean_size": 2.4, "mean_absolute_difference_in_changes_between_members_as_percent_of_their_mean_size": null}}}, {"quantity": "the barrier from the start, in eV", "methods_and_checks": [{"for": ["no added charge"], "about": "Plane-wave PAW DFT, with waves that fade out about a cutoff of 510 eV and end at 561, the one k-point (¼, ¼, ¼) and 0.01 eV of Gaussian smearing. A learned potential proposed each route, and r²SCAN and HSE06 each relaxed its ends and its elastic band, unless a member's note says otherwise. The other hybrids are single points on HSE06's path, and the other functionals on r²SCAN's. Each member has its own lowest route, so the partner atoms can differ, as well as what the series changes. A route has a start and an end. Each is this route's own local minimum, with the reactants or the products side by side, and their lowest form can lie well under it. Against 10 measured activation energies of H₂'s reaction with dangling bonds and of the H's loss, with zero-point terms, HSE06 was 0.35 eV off on average (16% of their size). That missed our marks, but beat predicting no change between like cases. The others' mean misses were: HISS 0.36 eV (17%), r²SCAN 0.39 eV (18%). At the Si and Ge of a channel, its barriers counted from H₂ in the gas were on average 0.33 eV too low (21%), and its energies to free an H atom 0.48 eV too high (18%). Some of the measured barriers count from H₂ dissolved in the oxide, which could move that first error by 0.1 eV (6%) either way. Those are all in Si, SiGe, SiC or SiO₂, and no other material's, passivant's or step's energy was checked."}, {"for": ["+1"], "about": "Plane-wave PAW DFT, with waves that fade out about a cutoff of 510 eV and end at 561, the one k-point (¼, ¼, ¼) and 0.01 eV of Gaussian smearing. A learned potential proposed each route, and r²SCAN and HSE06 each relaxed its ends and its elastic band, unless a member's note says otherwise. The other hybrids are single points on HSE06's path, and the other functionals on r²SCAN's. Each member has its own lowest route, so the partner atoms can differ, as well as what the series changes. A route has a start and an end. Each is this route's own local minimum, with the reactants or the products side by side, and their lowest form can lie well under it. Against 10 measured activation energies of H₂'s reaction with dangling bonds and of the H's loss, with zero-point terms, HSE06 was 0.35 eV off on average (16% of their size). That missed our marks, but beat predicting no change between like cases. The others' mean misses were: HISS 0.36 eV (17%), r²SCAN 0.39 eV (18%). At the Si and Ge of a channel, its barriers counted from H₂ in the gas were on average 0.33 eV too low (21%), and its energies to free an H atom 0.48 eV too high (18%). Some of the measured barriers count from H₂ dissolved in the oxide, which could move that first error by 0.1 eV (6%) either way. Those are all in Si, SiGe, SiC or SiO₂, and no other material's, passivant's or step's energy was checked. For HfO₂ on Si(001), the HSE06 barrier for holes from Si into amorphous HfO₂, as a mean over its interfaces, is 0.20 eV (8%) under the median of 6 laboratories' measurements, which span 0.6 eV. For HfO₂ on Si(001), the HSE06 barrier for electrons from the valence edge of Si into amorphous HfO₂, as a mean over its interfaces, is 0.07 eV (2%) under one laboratory's measurement. "}], "members": [{"member": "no added charge", "note": "It breaks Si3–Si14 and Si6–H238. It forms Si3–H238, Si6–Hf169 and Si14–H238. In HSE06 Si6 doesn't end bare, but bonded to Hf169 too. In r²SCAN another route's end, with the products placed otherwise, lies 0.08 eV under this one's, so the barrier from there is that much higher.", "HSE06": 1.89, "HISS": 2.1, "r²SCAN": 1.82, "RPBE": 1.68}, {"member": "+1", "note": "It breaks Si3–Si14 and Si6–H238. It forms Si3–H238, Si6–Hf169 and Si14–H238. In r²SCAN Si6 doesn't end bare, but bonded to Hf169 too. The hybrids' values are single points on r²SCAN's path. In r²SCAN another route's end, with the products placed otherwise, lies 0.07 eV under this one's, so the barrier from there is that much higher. In HSE06, HISS and r²SCAN throughout the step a carrier stays in the stack's own bands, or on atoms further from the site, so the reacting atoms have another charge than the cell's, and the energies have no correction.", "HSE06": 1.93, "HISS": 2.14, "r²SCAN": 1.86}], "agreement": {"margin": 0.05, "all methods": {"on_each_member's_sign": {"agree": 2, "disagree": 0}, "on_each_pair's_order": {"agree": 0, "disagree": 0, "too_close_to_tell": 1}}, "HISS against HSE06": {"on_each_member's_sign": {"agree": 2, "disagree": 0}, "on_each_pair's_order": {"agree": 0, "disagree": 0, "too_close_to_tell": 1}, "mean_difference": 0.21, "mean_absolute_difference_as_percent_of_the_mean_size": 11.0, "mean_absolute_difference_in_changes_between_members_as_percent_of_their_mean_size": null}, "r²SCAN against HSE06": {"on_each_member's_sign": {"agree": 2, "disagree": 0}, "on_each_pair's_order": {"agree": 0, "disagree": 0, "too_close_to_tell": 1}, "mean_difference": -0.07, "mean_absolute_difference_as_percent_of_the_mean_size": 3.7, "mean_absolute_difference_in_changes_between_members_as_percent_of_their_mean_size": null}}}, {"quantity": "the reverse barrier, in eV", "methods_and_checks": [{"for": ["no added charge"], "about": "Plane-wave PAW DFT, with waves that fade out about a cutoff of 510 eV and end at 561, the one k-point (¼, ¼, ¼) and 0.01 eV of Gaussian smearing. A learned potential proposed each route, and r²SCAN and HSE06 each relaxed its ends and its elastic band, unless a member's note says otherwise. The other hybrids are single points on HSE06's path, and the other functionals on r²SCAN's. Each member has its own lowest route, so the partner atoms can differ, as well as what the series changes. A route has a start and an end. Each is this route's own local minimum, with the reactants or the products side by side, and their lowest form can lie well under it. Against 10 measured activation energies of H₂'s reaction with dangling bonds and of the H's loss, with zero-point terms, HSE06 was 0.35 eV off on average (16% of their size). That missed our marks, but beat predicting no change between like cases. The others' mean misses were: HISS 0.36 eV (17%), r²SCAN 0.39 eV (18%). At the Si and Ge of a channel, its barriers counted from H₂ in the gas were on average 0.33 eV too low (21%), and its energies to free an H atom 0.48 eV too high (18%). Some of the measured barriers count from H₂ dissolved in the oxide, which could move that first error by 0.1 eV (6%) either way. Those are all in Si, SiGe, SiC or SiO₂, and no other material's, passivant's or step's energy was checked."}, {"for": ["+1"], "about": "Plane-wave PAW DFT, with waves that fade out about a cutoff of 510 eV and end at 561, the one k-point (¼, ¼, ¼) and 0.01 eV of Gaussian smearing. A learned potential proposed each route, and r²SCAN and HSE06 each relaxed its ends and its elastic band, unless a member's note says otherwise. The other hybrids are single points on HSE06's path, and the other functionals on r²SCAN's. Each member has its own lowest route, so the partner atoms can differ, as well as what the series changes. A route has a start and an end. Each is this route's own local minimum, with the reactants or the products side by side, and their lowest form can lie well under it. Against 10 measured activation energies of H₂'s reaction with dangling bonds and of the H's loss, with zero-point terms, HSE06 was 0.35 eV off on average (16% of their size). That missed our marks, but beat predicting no change between like cases. The others' mean misses were: HISS 0.36 eV (17%), r²SCAN 0.39 eV (18%). At the Si and Ge of a channel, its barriers counted from H₂ in the gas were on average 0.33 eV too low (21%), and its energies to free an H atom 0.48 eV too high (18%). Some of the measured barriers count from H₂ dissolved in the oxide, which could move that first error by 0.1 eV (6%) either way. Those are all in Si, SiGe, SiC or SiO₂, and no other material's, passivant's or step's energy was checked. For HfO₂ on Si(001), the HSE06 barrier for holes from Si into amorphous HfO₂, as a mean over its interfaces, is 0.20 eV (8%) under the median of 6 laboratories' measurements, which span 0.6 eV. For HfO₂ on Si(001), the HSE06 barrier for electrons from the valence edge of Si into amorphous HfO₂, as a mean over its interfaces, is 0.07 eV (2%) under one laboratory's measurement. "}], "members": [{"member": "no added charge", "note": "It breaks Si3–Si14 and Si6–H238. It forms Si3–H238, Si6–Hf169 and Si14–H238. In HSE06 Si6 doesn't end bare, but bonded to Hf169 too. In r²SCAN another route's end, with the products placed otherwise, lies 0.08 eV under this one's, so the barrier from there is that much higher.", "HSE06": 0.54, "HISS": 0.65, "r²SCAN": 0.52, "RPBE": 0.43}, {"member": "+1", "note": "It breaks Si3–Si14 and Si6–H238. It forms Si3–H238, Si6–Hf169 and Si14–H238. In r²SCAN Si6 doesn't end bare, but bonded to Hf169 too. The hybrids' values are single points on r²SCAN's path. In r²SCAN another route's end, with the products placed otherwise, lies 0.07 eV under this one's, so the barrier from there is that much higher. In HSE06, HISS and r²SCAN throughout the step a carrier stays in the stack's own bands, or on atoms further from the site, so the reacting atoms have another charge than the cell's, and the energies have no correction.", "HSE06": 0.55, "HISS": 0.66, "r²SCAN": 0.54}], "agreement": {"margin": 0.05, "all methods": {"on_each_member's_sign": {"agree": 2, "disagree": 0}, "on_each_pair's_order": {"agree": 0, "disagree": 0, "too_close_to_tell": 1}}, "HISS against HSE06": {"on_each_member's_sign": {"agree": 2, "disagree": 0}, "on_each_pair's_order": {"agree": 0, "disagree": 0, "too_close_to_tell": 1}, "mean_difference": 0.11, "mean_absolute_difference_as_percent_of_the_mean_size": 20.2, "mean_absolute_difference_in_changes_between_members_as_percent_of_their_mean_size": null}, "r²SCAN against HSE06": {"on_each_member's_sign": {"agree": 2, "disagree": 0}, "on_each_pair's_order": {"agree": 0, "disagree": 0, "too_close_to_tell": 1}, "mean_difference": -0.015, "mean_absolute_difference_as_percent_of_the_mean_size": 2.8, "mean_absolute_difference_in_changes_between_members_as_percent_of_their_mean_size": null}}}, {"quantity": "the reaction energy, in eV", "methods_and_checks": [{"for": ["no added charge"], "about": "Plane-wave PAW DFT, with waves that fade out about a cutoff of 510 eV and end at 561, the one k-point (¼, ¼, ¼) and 0.01 eV of Gaussian smearing. A learned potential proposed each route, and r²SCAN and HSE06 each relaxed its ends and its elastic band, unless a member's note says otherwise. The other hybrids are single points on HSE06's path, and the other functionals on r²SCAN's. Each member has its own lowest route, so the partner atoms can differ, as well as what the series changes. A route has a start and an end. Each is this route's own local minimum, with the reactants or the products side by side, and their lowest form can lie well under it. Against 10 measured activation energies of H₂'s reaction with dangling bonds and of the H's loss, with zero-point terms, HSE06 was 0.35 eV off on average (16% of their size). That missed our marks, but beat predicting no change between like cases. The others' mean misses were: HISS 0.36 eV (17%), r²SCAN 0.39 eV (18%). At the Si and Ge of a channel, its barriers counted from H₂ in the gas were on average 0.33 eV too low (21%), and its energies to free an H atom 0.48 eV too high (18%). Some of the measured barriers count from H₂ dissolved in the oxide, which could move that first error by 0.1 eV (6%) either way. Those are all in Si, SiGe, SiC or SiO₂, and no other material's, passivant's or step's energy was checked."}, {"for": ["+1"], "about": "Plane-wave PAW DFT, with waves that fade out about a cutoff of 510 eV and end at 561, the one k-point (¼, ¼, ¼) and 0.01 eV of Gaussian smearing. A learned potential proposed each route, and r²SCAN and HSE06 each relaxed its ends and its elastic band, unless a member's note says otherwise. The other hybrids are single points on HSE06's path, and the other functionals on r²SCAN's. Each member has its own lowest route, so the partner atoms can differ, as well as what the series changes. A route has a start and an end. Each is this route's own local minimum, with the reactants or the products side by side, and their lowest form can lie well under it. Against 10 measured activation energies of H₂'s reaction with dangling bonds and of the H's loss, with zero-point terms, HSE06 was 0.35 eV off on average (16% of their size). That missed our marks, but beat predicting no change between like cases. The others' mean misses were: HISS 0.36 eV (17%), r²SCAN 0.39 eV (18%). At the Si and Ge of a channel, its barriers counted from H₂ in the gas were on average 0.33 eV too low (21%), and its energies to free an H atom 0.48 eV too high (18%). Some of the measured barriers count from H₂ dissolved in the oxide, which could move that first error by 0.1 eV (6%) either way. Those are all in Si, SiGe, SiC or SiO₂, and no other material's, passivant's or step's energy was checked. For HfO₂ on Si(001), the HSE06 barrier for holes from Si into amorphous HfO₂, as a mean over its interfaces, is 0.20 eV (8%) under the median of 6 laboratories' measurements, which span 0.6 eV. For HfO₂ on Si(001), the HSE06 barrier for electrons from the valence edge of Si into amorphous HfO₂, as a mean over its interfaces, is 0.07 eV (2%) under one laboratory's measurement. "}], "members": [{"member": "no added charge", "note": "It breaks Si3–Si14 and Si6–H238. It forms Si3–H238, Si6–Hf169 and Si14–H238. In HSE06 Si6 doesn't end bare, but bonded to Hf169 too. In r²SCAN another route's end, with the products placed otherwise, lies 0.08 eV under this one's, so the barrier from there is that much higher.", "HSE06": 1.35, "HISS": 1.45, "r²SCAN": 1.3, "RPBE": 1.25}, {"member": "+1", "note": "It breaks Si3–Si14 and Si6–H238. It forms Si3–H238, Si6–Hf169 and Si14–H238. In r²SCAN Si6 doesn't end bare, but bonded to Hf169 too. The hybrids' values are single points on r²SCAN's path. In r²SCAN another route's end, with the products placed otherwise, lies 0.07 eV under this one's, so the barrier from there is that much higher. In HSE06, HISS and r²SCAN throughout the step a carrier stays in the stack's own bands, or on atoms further from the site, so the reacting atoms have another charge than the cell's, and the energies have no correction.", "HSE06": 1.37, "HISS": 1.48, "r²SCAN": 1.32}], "agreement": {"margin": 0.05, "all methods": {"on_each_member's_sign": {"agree": 2, "disagree": 0}, "on_each_pair's_order": {"agree": 0, "disagree": 0, "too_close_to_tell": 1}}, "HISS against HSE06": {"on_each_member's_sign": {"agree": 2, "disagree": 0}, "on_each_pair's_order": {"agree": 0, "disagree": 0, "too_close_to_tell": 1}, "mean_difference": 0.105, "mean_absolute_difference_as_percent_of_the_mean_size": 7.7, "mean_absolute_difference_in_changes_between_members_as_percent_of_their_mean_size": null}, "r²SCAN against HSE06": {"on_each_member's_sign": {"agree": 2, "disagree": 0}, "on_each_pair's_order": {"agree": 0, "disagree": 0, "too_close_to_tell": 1}, "mean_difference": -0.05, "mean_absolute_difference_as_percent_of_the_mean_size": 3.7, "mean_absolute_difference_in_changes_between_members_as_percent_of_their_mean_size": null}}}]}